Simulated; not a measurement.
{"material": "amorphous Sc₀.₉Lu₀.₁O₁.₅ on GaN", "family": "amorphous insulators on GaN and silicon carbide", "design": {"channel": "GaN", "host": "Sc", "guest": "Lu", "share": 0.1, "nitrogen": 0}, "what": "one periodic stack of amorphous Sc₀.₉Lu₀.₁O₁.₅ and GaN(0001), with two interfaces", "formula": "Ga120Lu4Sc40H18N120O75", "method": "Quenched from the melt with the learned potential PET-MAD, and partly relaxed in r²SCAN with the channel's inner planes held. The barriers use this stack's line-up, HSE06 edges for the channel, and dielectric-dependent PBE0 edges for the vibrating glass. The channel is two mirrored halves, whose backs are capped with hydrogen and face each other across a gap.", "check_against_measurements": {"summary": "Barriers for holes were compared with 18 photoemission values from three groups, mostly of simple oxides on GaN. A change of insulator within one group's values was 0.63 eV off, against 1.03 eV for predicting no change, but among the metal oxides alone it was hardly better than predicting no change. Barriers for electrons failed the same check (1.6 eV off, no better than no change), and oxynitrides, the interface's own dipole and the other properties are unchecked.", "properties": {"barrier for holes": {"bar": "missed, with an error in a change of 0.63 eV, where 0.5 was allowed and predicting no change gives 1.03", "least_change_taken_as_resolved": "0.65 eV"}}, "failed": {"barrier for electrons": "an error in a change of 1.63 eV, against a bar of 0.50 and 1.60 for predicting no change"}}, "known_limit": "Against 12 measured cases on GaN and SiC, ten of this method's conduction edges were within about 0.8 eV, as often high as low. MgO's was about 3 eV too low, and that of an oxide of Al and Ti 1.5 eV too high. So a change in the barrier for electrons between insulators was no better than predicting none.", "caveats": ["By our own rule, a cell is partly crystallised if its cations' strongest Bragg peak is over half a perfect crystal's. Glassy ones have 0.15 to 0.4 of it, and some lie between.", "The hybrid's gaps of these glasses can miss those of real films by about 2 eV either way. Silica's is 9.9 eV against a measured 8.9 (Afanas'ev and Stesmans, 2000), and MgO's barriers on GaN are 2.3 eV for holes and 0.1 for electrons, against a measured 1.2 and 2.8 (Supardan and colleagues, 2019)."], "quench_ps": 13.8, "partly_crystallised": false, "strongest_bragg_peak_of_the_cations": 0.376, "barriers_ev": {"electrons": 1.652, "holes": 1.085}, "r2scan_gap_at_one_k_point_ev": 2.358, "largest_force_left_ev_angstrom": 0.214, "structure_from_learned_potential": {"lattice_angstrom": [[9.567, 5.524, 0.0], [-9.567, 5.524, 0.0], [0.0, 0.0, 44.334]], "sites_fractional": [["Ga", 0.0038, 0.5038, 0.6337], ["Ga", 0.17, 0.8372, 0.6338], ["Ga", 0.9983, 0.9995, 0.6323], ["Ga", 0.1683, 0.3343, 0.6326], ["Ga", 0.3343, 0.6684, 0.6328], ["Ga", 0.3367, 0.1679, 0.6301], ["Ga", 0.5029, 0.5021, 0.6315], ["Ga", 0.6689, 0.8357, 0.6328], ["Ga", 0.5015, 0.0018, 0.6328], ["Ga", 0.6708, 0.3353, 0.6318], ["Ga", 0.8359, 0.6685, 0.6327], ["Ga", 0.8354, 0.1681, 0.6341], ["N", 0.1684, 0.6677, 0.6185], ["N", 0.3367, 0.0013, 0.6176], ["N", 0.1666, 0.1673, 0.6181], ["N", 0.3347, 0.5012, 0.6185], ["N", 0.5014, 0.8338, 0.6185], ["N", 0.5052, 0.3372, 0.6175], ["N", 0.6691, 0.6697, 0.6182], ["N", 0.8328, 0.0023, 0.6183], ["N", 0.6702, 0.1683, 0.6185], ["N", 0.8374, 0.5021, 0.6184], ["N", 0.0014, 0.8347, 0.6186], ["N", 0.0012, 0.3351, 0.6193], ["Ga", 0.1667, 0.6667, 0.5746], ["Ga", 0.3337, 0.9994, 0.5741], ["Ga", 0.1662, 0.1667, 0.5741], ["Ga", 0.3333, 0.5002, 0.5743], ["Ga", 0.5002, 0.8333, 0.5745], ["Ga", 0.5011, 0.334, 0.5737], ["Ga", 0.6673, 0.6674, 0.5742], ["Ga", 0.8331, 0.0005, 0.5743], ["Ga", 0.6673, 0.1666, 0.5744], ["Ga", 0.8342, 0.5004, 0.5744], ["Ga", 0.0005, 0.8335, 0.5745], ["Ga", 0.9998, 0.3336, 0.5748], ["N", 0.0, 0.5, 0.5598], ["N", 0.1667, 0.8333, 0.5598], ["N", 0.0, 0.0, 0.5598], ["N", 0.1667, 0.3333, 0.5598], ["N", 0.3333, 0.6667, 0.5598], ["N", 0.3333, 0.1667, 0.5598], ["N", 0.5, 0.5, 0.5598], ["N", 0.6667, 0.8333, 0.5598], ["N", 0.5, 0.0, 0.5598], ["N", 0.6667, 0.3333, 0.5598], ["N", 0.8333, 0.6667, 0.5598], ["N", 0.8333, 0.1667, 0.5598], ["Ga", 0.0, 0.5, 0.5157], ["Ga", 0.1667, 0.8333, 0.5157], ["Ga", 0.0, 0.0, 0.5157], ["Ga", 0.1667, 0.3333, 0.5157], ["Ga", 0.3333, 0.6667, 0.5157], ["Ga", 0.3333, 0.1667, 0.5157], ["Ga", 0.5, 0.5, 0.5157], ["Ga", 0.6667, 0.8333, 0.5157], ["Ga", 0.5, 0.0, 0.5157], ["Ga", 0.6667, 0.3333, 0.5157], ["Ga", 0.8333, 0.6667, 0.5157], ["Ga", 0.8333, 0.1667, 0.5157], ["N", 0.1667, 0.6667, 0.5013], ["N", 0.3333, 1.0, 0.5013], ["N", 0.1667, 0.1667, 0.5013], ["N", 0.3333, 0.5, 0.5013], ["N", 0.5, 0.8333, 0.5013], ["N", 0.5, 0.3333, 0.5013], ["N", 0.6667, 0.6667, 0.5013], ["N", 0.8333, 1.0, 0.5013], ["N", 0.6667, 0.1667, 0.5013], ["N", 0.8333, 0.5, 0.5013], ["N", 0.0, 0.8333, 0.5013], ["N", 1.0, 0.3333, 0.5013], ["Ga", 0.1667, 0.6667, 0.4571], ["Ga", 0.3333, 1.0, 0.4571], ["Ga", 0.1667, 0.1667, 0.4571], ["Ga", 0.3333, 0.5, 0.4571], ["Ga", 0.5, 0.8333, 0.4571], ["Ga", 0.5, 0.3333, 0.4571], ["Ga", 0.6667, 0.6667, 0.4571], ["Ga", 0.8333, 1.0, 0.4571], ["Ga", 0.6667, 0.1667, 0.4571], ["Ga", 0.8333, 0.5, 0.4571], ["Ga", 0.0, 0.8333, 0.4571], ["Ga", 1.0, 0.3333, 0.4571], ["N", 0.0, 0.5, 0.4427], ["N", 0.1667, 0.8333, 0.4427], ["N", 0.0, 0.0, 0.4427], ["N", 0.1667, 0.3333, 0.4427], ["N", 0.3333, 0.6667, 0.4427], ["N", 0.3333, 0.1667, 0.4427], ["N", 0.5, 0.5, 0.4427], ["N", 0.6667, 0.8333, 0.4427], ["N", 0.5, 0.0, 0.4427], ["N", 0.6667, 0.3333, 0.4427], ["N", 0.8333, 0.6667, 0.4427], ["N", 0.8333, 0.1667, 0.4427], ["Ga", 0.0, 0.5, 0.3985], ["Ga", 0.1667, 0.8333, 0.3985], ["Ga", 0.0, 0.0, 0.3985], ["Ga", 0.1667, 0.3333, 0.3985], ["Ga", 0.3333, 0.6667, 0.3985], ["Ga", 0.3333, 0.1667, 0.3985], ["Ga", 0.5, 0.5, 0.3985], ["Ga", 0.6667, 0.8333, 0.3985], ["Ga", 0.5, 0.0, 0.3985], ["Ga", 0.6667, 0.3333, 0.3985], ["Ga", 0.8333, 0.6667, 0.3985], ["Ga", 0.8333, 0.1667, 0.3985], ["N", 0.1667, 0.6667, 0.3841], ["N", 0.3333, 1.0, 0.3841], ["N", 0.1667, 0.1667, 0.3841], ["N", 0.3333, 0.5, 0.3841], ["N", 0.5, 0.8333, 0.3841], ["N", 0.5, 0.3333, 0.3841], ["N", 0.6667, 0.6667, 0.3841], ["N", 0.8333, 1.0, 0.3841], ["N", 0.6667, 0.1667, 0.3841], ["N", 0.8333, 0.5, 0.3841], ["N", 0.0, 0.8333, 0.3841], ["N", 1.0, 0.3333, 0.3841], ["H", 0.3333, 1.0, 0.3611], ["H", 0.1667, 0.1667, 0.3611], ["H", 0.3333, 0.5, 0.3611], ["H", 0.5, 0.8333, 0.3611], ["H", 0.6667, 0.6667, 0.3611], ["H", 0.6667, 0.1667, 0.3611], ["H", 0.8333, 0.5, 0.3611], ["H", 0.0, 0.8333, 0.3611], ["H", 1.0, 0.3333, 0.3611], ["Ga", 1.0, 0.4982, 0.9998], ["Ga", 0.1667, 0.8318, 0.0015], ["Ga", 0.0033, 0.0021, 0.9998], ["Ga", 0.1683, 0.3342, 0.9984], ["Ga", 0.3349, 0.6681, 0.9983], ["Ga", 0.3349, 0.1685, 0.0005], ["Ga", 0.4992, 0.4995, 0.0005], ["Ga", 0.6655, 0.8337, 0.9981], ["Ga", 0.5031, 0.0009, 0.0013], ["Ga", 0.6689, 0.3337, 0.0018], ["Ga", 0.8306, 0.6639, 0.0012], ["Ga", 0.8341, 0.1656, 0.9993], ["N", 0.1678, 0.6655, 0.0143], ["N", 0.3339, 0.0001, 0.0146], ["N", 0.1676, 0.1683, 0.0143], ["N", 0.3323, 0.5008, 0.0138], ["N", 0.5, 0.8322, 0.0143], ["N", 0.5004, 0.3336, 0.015], ["N", 0.6653, 0.6683, 0.0143], ["N", 0.8343, 0.9986, 0.0137], ["N", 0.6696, 0.1667, 0.015], ["N", 0.8364, 0.5011, 0.0153], ["N", 0.9996, 0.8334, 0.0142], ["N", 0.001, 0.3317, 0.014], ["Ga", 0.1672, 0.6661, 0.0584], ["Ga", 0.3336, 0.0002, 0.0587], ["Ga", 0.1667, 0.1672, 0.0583], ["Ga", 0.3328, 0.5001, 0.058], ["Ga", 0.5, 0.8326, 0.0582], ["Ga", 0.4999, 0.3334, 0.0588], ["Ga", 0.6663, 0.6674, 0.0584], ["Ga", 0.8332, 0.9996, 0.058], ["Ga", 0.6676, 0.1666, 0.0588], ["Ga", 0.8344, 0.5003, 0.0589], ["Ga", 0.9999, 0.8336, 0.0586], ["Ga", 0.0003, 0.3329, 0.0581], ["N", 0.0, 0.5, 0.073], ["N", 0.1667, 0.8333, 0.073], ["N", 0.0, 0.0, 0.073], ["N", 0.1667, 0.3333, 0.073], ["N", 0.3333, 0.6667, 0.073], ["N", 0.3333, 0.1667, 0.073], ["N", 0.5, 0.5, 0.073], ["N", 0.6667, 0.8333, 0.073], ["N", 0.5, 0.0, 0.073], ["N", 0.6667, 0.3333, 0.073], ["N", 0.8333, 0.6667, 0.073], ["N", 0.8333, 0.1667, 0.073], ["Ga", 0.0, 0.5, 0.1172], ["Ga", 0.1667, 0.8333, 0.1172], ["Ga", 0.0, 0.0, 0.1172], ["Ga", 0.1667, 0.3333, 0.1172], ["Ga", 0.3333, 0.6667, 0.1172], ["Ga", 0.3333, 0.1667, 0.1172], ["Ga", 0.5, 0.5, 0.1172], ["Ga", 0.6667, 0.8333, 0.1172], ["Ga", 0.5, 0.0, 0.1172], ["Ga", 0.6667, 0.3333, 0.1172], ["Ga", 0.8333, 0.6667, 0.1172], ["Ga", 0.8333, 0.1667, 0.1172], ["N", 0.1667, 0.6667, 0.1316], ["N", 0.3333, 1.0, 0.1316], ["N", 0.1667, 0.1667, 0.1316], ["N", 0.3333, 0.5, 0.1316], ["N", 0.5, 0.8333, 0.1316], ["N", 0.5, 0.3333, 0.1316], ["N", 0.6667, 0.6667, 0.1316], ["N", 0.8333, 1.0, 0.1316], ["N", 0.6667, 0.1667, 0.1316], ["N", 0.8333, 0.5, 0.1316], ["N", 0.0, 0.8333, 0.1316], ["N", 1.0, 0.3333, 0.1316], ["Ga", 0.1667, 0.6667, 0.1757], ["Ga", 0.3333, 1.0, 0.1757], ["Ga", 0.1667, 0.1667, 0.1757], ["Ga", 0.3333, 0.5, 0.1757], ["Ga", 0.5, 0.8333, 0.1757], ["Ga", 0.5, 0.3333, 0.1757], ["Ga", 0.6667, 0.6667, 0.1757], ["Ga", 0.8333, 1.0, 0.1757], ["Ga", 0.6667, 0.1667, 0.1757], ["Ga", 0.8333, 0.5, 0.1757], ["Ga", 0.0, 0.8333, 0.1757], ["Ga", 1.0, 0.3333, 0.1757], ["N", 0.0, 0.5, 0.1902], ["N", 0.1667, 0.8333, 0.1902], ["N", 0.0, 0.0, 0.1902], ["N", 0.1667, 0.3333, 0.1902], ["N", 0.3333, 0.6667, 0.1902], ["N", 0.3333, 0.1667, 0.1902], ["N", 0.5, 0.5, 0.1902], ["N", 0.6667, 0.8333, 0.1902], ["N", 0.5, 0.0, 0.1902], ["N", 0.6667, 0.3333, 0.1902], ["N", 0.8333, 0.6667, 0.1902], ["N", 0.8333, 0.1667, 0.1902], ["Ga", 0.0, 0.5, 0.2343], ["Ga", 0.1667, 0.8333, 0.2343], ["Ga", 0.0, 0.0, 0.2343], ["Ga", 0.1667, 0.3333, 0.2343], ["Ga", 0.3333, 0.6667, 0.2343], ["Ga", 0.3333, 0.1667, 0.2343], ["Ga", 0.5, 0.5, 0.2343], ["Ga", 0.6667, 0.8333, 0.2343], ["Ga", 0.5, 0.0, 0.2343], ["Ga", 0.6667, 0.3333, 0.2343], ["Ga", 0.8333, 0.6667, 0.2343], ["Ga", 0.8333, 0.1667, 0.2343], ["N", 0.1667, 0.6667, 0.2488], ["N", 0.3333, 1.0, 0.2488], ["N", 0.1667, 0.1667, 0.2488], ["N", 0.3333, 0.5, 0.2488], ["N", 0.5, 0.8333, 0.2488], ["N", 0.5, 0.3333, 0.2488], ["N", 0.6667, 0.6667, 0.2488], ["N", 0.8333, 1.0, 0.2488], ["N", 0.6667, 0.1667, 0.2488], ["N", 0.8333, 0.5, 0.2488], ["N", 0.0, 0.8333, 0.2488], ["N", 1.0, 0.3333, 0.2488], ["H", 0.3333, 1.0, 0.2718], ["H", 0.1667, 0.1667, 0.2718], ["H", 0.3333, 0.5, 0.2718], ["H", 0.5, 0.8333, 0.2718], ["H", 0.6667, 0.6667, 0.2718], ["H", 0.6667, 0.1667, 0.2718], ["H", 0.8333, 0.5, 0.2718], ["H", 0.0, 0.8333, 0.2718], ["H", 1.0, 0.3333, 0.2718], ["O", 0.9793, 0.2925, 0.8443], ["Sc", 0.142, 0.2789, 0.7666], ["O", 0.6687, 0.0003, 0.7234], ["Sc", 0.1547, 0.6554, 0.9323], ["O", 0.2221, 0.0241, 0.9048], ["O", 0.5992, 0.5804, 0.7852], ["O", 0.306, 0.3167, 0.843], ["O", 0.5617, 0.7228, 0.8454], ["O", 0.0047, 0.5064, 0.6766], ["O", 0.3221, 0.4539, 0.7778], ["O", 0.3544, 0.2091, 0.7803], ["O", 0.3205, 0.153, 0.959], ["O", 0.7256, 0.1793, 0.7811], ["O", 0.3172, 0.3416, 0.9037], ["Sc", 0.3627, 0.0006, 0.874], ["O", 0.8406, 0.166, 0.9572], ["O", 0.5066, 0.1739, 0.7259], ["Sc", 0.0102, 0.3425, 0.7023], ["O", 0.6751, 0.8355, 0.6756], ["Lu", 0.4376, 0.5266, 0.8214], ["O", 0.6642, 0.8577, 0.9566], ["O", 0.0653, 0.1225, 0.8002], ["O", 0.8616, 0.8448, 0.9075], ["O", 0.0071, 0.6834, 0.9088], ["O", 0.9015, 0.5056, 0.8064], ["Sc", 0.6882, 0.7717, 0.7669], ["Sc", 0.9427, 0.9136, 0.8214], ["O", 0.3491, 0.3341, 0.7233], ["O", 0.9845, 0.6549, 0.7295], ["Sc", 0.0031, 0.8256, 0.7498], ["O", 0.5284, 0.0037, 0.6738], ["O", 0.3669, 0.8211, 0.7327], ["Sc", 0.3403, 0.4976, 0.6994], ["Sc", 0.503, 0.8375, 0.6986], ["O", 0.651, 0.3698, 0.7845], ["O", 0.1435, 0.9459, 0.8402], ["Sc", 0.0281, 0.7642, 0.8682], ["O", 0.6951, 0.9616, 0.9002], ["O", 0.2579, 0.529, 0.8432], ["Sc", 0.5009, 0.322, 0.6966], ["O", 0.4072, 0.8729, 0.8448], ["O", 0.5039, 0.5033, 0.6739], ["O", 0.1619, 0.8253, 0.9589], ["O", 0.8316, 0.9877, 0.8426], ["Sc", 0.5042, 0.4003, 0.7612], ["O", 0.5914, 0.4718, 0.8392], ["Sc", 0.3188, 0.6927, 0.8714], ["Sc", 0.3288, 0.0449, 0.7541], ["Lu", 0.1627, 0.3439, 0.8716], ["O", 0.3458, 0.1851, 0.6709], ["O", 0.8147, 0.6465, 0.674], ["Lu", 0.1716, 0.1437, 0.6978], ["O", 0.1746, 0.3318, 0.956], ["O", 0.0077, 0.3384, 0.783], ["O", 0.1574, 0.9984, 0.7296], ["O", 0.3411, 0.676, 0.9559], ["O", 0.499, 0.4982, 0.959], ["O", 0.6051, 0.3342, 0.9056], ["Sc", 0.6734, 0.6665, 0.6992], ["O", 0.6539, 0.4914, 0.7236], ["Sc", 0.8368, 0.5102, 0.7011], ["O", 0.0098, 0.001, 0.9569], ["Sc", 0.3721, 0.5219, 0.9295], ["Sc", 0.84, 0.9933, 0.933], ["O", 0.8361, 0.28, 0.9038], ["Sc", 0.6626, 0.1662, 0.7007], ["Sc", 0.7562, 0.5702, 0.812], ["O", 0.8598, 0.7284, 0.8457], ["O", 0.8392, 0.3429, 0.7237], ["O", 0.1708, 0.3412, 0.675], ["O", 0.4656, 0.6994, 0.9019], ["O", 0.986, 0.0106, 0.6735], ["Sc", 0.8366, 0.3771, 0.7695], ["Sc", 0.8224, 0.1407, 0.8735], ["O", 0.6768, 0.3452, 0.961], ["Sc", 0.0734, 0.4997, 0.82], ["Sc", 0.186, 0.1721, 0.9299], ["Sc", 0.6728, 0.7509, 0.8846], ["O", 0.1877, 0.5038, 0.7254], ["O", 0.1811, 0.8385, 0.6738], ["Sc", 0.5862, 0.9815, 0.7647], ["O", 0.3417, 0.6696, 0.6753], ["O", 0.5072, 0.6653, 0.7254], ["Sc", 0.3299, 0.9964, 0.9387], ["O", 0.8425, 0.1737, 0.677], ["O", 0.2051, 0.649, 0.7899], ["Sc", 0.5802, 0.1913, 0.8118], ["O", 0.1302, 0.6833, 0.8468], ["O", 0.864, 0.7775, 0.7861], ["O", 0.0118, 0.1744, 0.9048], ["O", 0.8146, 0.8288, 0.7285], ["Sc", 0.4925, 0.3661, 0.8761], ["O", 0.4998, 0.0554, 0.906], ["O", 0.5908, 0.5584, 0.9001], ["Sc", 0.6048, 0.8992, 0.8274], ["Sc", 0.6564, 0.4932, 0.9365], ["Sc", 0.8444, 0.0031, 0.7027], ["Sc", 0.2484, 0.825, 0.8107], ["Sc", 0.6629, 0.2144, 0.9283], ["O", 0.0202, 0.1825, 0.7263], ["Sc", 0.2588, 0.1459, 0.8207], ["O", 0.5045, 0.7812, 0.7848], ["O", 0.4454, 0.0109, 0.789], ["O", 0.747, 0.9603, 0.7871], ["Sc", 0.9752, 0.8069, 0.9368], ["Sc", 0.877, 0.1551, 0.8081], ["O", 0.1757, 0.5031, 0.9055], ["Lu", 0.1727, 0.6978, 0.7037], ["O", 0.8205, 0.6572, 0.9596], ["O", 0.6729, 0.3311, 0.6744], ["O", 0.0168, 0.4932, 0.9584], ["O", 0.1653, 0.8898, 0.7794], ["Sc", 0.5137, 0.8675, 0.9285], ["O", 0.4354, 0.1643, 0.845], ["O", 0.5044, 0.0088, 0.9597], ["Sc", 0.9981, 0.3305, 0.9332], ["O", 0.299, 0.8136, 0.9049], ["O", 0.6882, 0.1151, 0.8374], ["Sc", 0.3341, 0.6407, 0.7602]]}, "structure_after_r2scan": {"lattice_angstrom": [[9.567, 5.524, 0.0], [-9.567, 5.524, 0.0], [0.0, 0.0, 44.334]], "sites_fractional": [["Ga", 0.0002, 0.5031, 0.6336], ["Ga", 0.1667, 0.8361, 0.6338], ["Ga", 0.9953, 0.9988, 0.6325], ["Ga", 0.1649, 0.3331, 0.6328], ["Ga", 0.3305, 0.6668, 0.6329], ["Ga", 0.3324, 0.1664, 0.6307], ["Ga", 0.4991, 0.5008, 0.6318], ["Ga", 0.6653, 0.8344, 0.6328], ["Ga", 0.4985, 0.0006, 0.6327], ["Ga", 0.6669, 0.3341, 0.6319], ["Ga", 0.8325, 0.6676, 0.6328], ["Ga", 0.8319, 0.1669, 0.634], ["N", 0.1654, 0.6669, 0.6185], ["N", 0.3337, 0.0006, 0.6178], ["N", 0.1634, 0.1664, 0.6182], ["N", 0.3314, 0.5001, 0.6186], ["N", 0.498, 0.8325, 0.6186], ["N", 0.5013, 0.3356, 0.6178], ["N", 0.6657, 0.6684, 0.6183], ["N", 0.8298, 0.0011, 0.6184], ["N", 0.667, 0.1676, 0.6185], ["N", 0.8338, 0.5011, 0.6186], ["N", 0.9982, 0.834, 0.6187], ["N", 0.9981, 0.3344, 0.6194], ["Ga", 0.1664, 0.6666, 0.5746], ["Ga", 0.3334, 0.9995, 0.5742], ["Ga", 0.1659, 0.1666, 0.5742], ["Ga", 0.3329, 0.5001, 0.5744], ["Ga", 0.4998, 0.8331, 0.5745], ["Ga", 0.5006, 0.3339, 0.574], ["Ga", 0.6669, 0.6672, 0.5744], ["Ga", 0.8327, 0.0003, 0.5745], ["Ga", 0.6669, 0.1666, 0.5745], ["Ga", 0.8338, 0.5003, 0.5745], ["Ga", 0.0, 0.8334, 0.5747], ["Ga", 0.9995, 0.3335, 0.5749], ["N", 0.0, 0.5, 0.5598], ["N", 0.1667, 0.8333, 0.5598], ["N", 0.0, 0.0, 0.5598], ["N", 0.1667, 0.3333, 0.5598], ["N", 0.3333, 0.6667, 0.5598], ["N", 0.3333, 0.1667, 0.5598], ["N", 0.5, 0.5, 0.5598], ["N", 0.6667, 0.8333, 0.5598], ["N", 0.5, 0.0, 0.5598], ["N", 0.6667, 0.3333, 0.5598], ["N", 0.8333, 0.6667, 0.5598], ["N", 0.8333, 0.1667, 0.5598], ["Ga", 0.0, 0.5, 0.5157], ["Ga", 0.1667, 0.8333, 0.5157], ["Ga", 0.0, 0.0, 0.5157], ["Ga", 0.1667, 0.3333, 0.5157], ["Ga", 0.3333, 0.6667, 0.5157], ["Ga", 0.3333, 0.1667, 0.5157], ["Ga", 0.5, 0.5, 0.5157], ["Ga", 0.6667, 0.8333, 0.5157], ["Ga", 0.5, 0.0, 0.5157], ["Ga", 0.6667, 0.3333, 0.5157], ["Ga", 0.8333, 0.6667, 0.5157], ["Ga", 0.8333, 0.1667, 0.5157], ["N", 0.1667, 0.6667, 0.5013], ["N", 0.3333, 1.0, 0.5013], ["N", 0.1667, 0.1667, 0.5013], ["N", 0.3333, 0.5, 0.5013], ["N", 0.5, 0.8333, 0.5013], ["N", 0.5, 0.3333, 0.5013], ["N", 0.6667, 0.6667, 0.5013], ["N", 0.8333, 1.0, 0.5013], ["N", 0.6667, 0.1667, 0.5013], ["N", 0.8333, 0.5, 0.5013], ["N", 0.0, 0.8333, 0.5013], ["N", 1.0, 0.3333, 0.5013], ["Ga", 0.1667, 0.6667, 0.4571], ["Ga", 0.3333, 1.0, 0.4571], ["Ga", 0.1667, 0.1667, 0.4571], ["Ga", 0.3333, 0.5, 0.4571], ["Ga", 0.5, 0.8333, 0.4571], ["Ga", 0.5, 0.3333, 0.4571], ["Ga", 0.6667, 0.6667, 0.4571], ["Ga", 0.8333, 1.0, 0.4571], ["Ga", 0.6667, 0.1667, 0.4571], ["Ga", 0.8333, 0.5, 0.4571], ["Ga", 0.0, 0.8333, 0.4571], ["Ga", 1.0, 0.3333, 0.4571], ["N", 0.0, 0.5, 0.4427], ["N", 0.1667, 0.8333, 0.4427], ["N", 0.0, 0.0, 0.4427], ["N", 0.1667, 0.3333, 0.4427], ["N", 0.3333, 0.6667, 0.4427], ["N", 0.3333, 0.1667, 0.4427], ["N", 0.5, 0.5, 0.4427], ["N", 0.6667, 0.8333, 0.4427], ["N", 0.5, 0.0, 0.4427], ["N", 0.6667, 0.3333, 0.4427], ["N", 0.8333, 0.6667, 0.4427], ["N", 0.8333, 0.1667, 0.4427], ["Ga", 0.0, 0.5, 0.3985], ["Ga", 0.1667, 0.8333, 0.3985], ["Ga", 0.0, 0.0, 0.3985], ["Ga", 0.1667, 0.3333, 0.3985], ["Ga", 0.3333, 0.6667, 0.3985], ["Ga", 0.3333, 0.1667, 0.3985], ["Ga", 0.5, 0.5, 0.3985], ["Ga", 0.6667, 0.8333, 0.3985], ["Ga", 0.5, 0.0, 0.3985], ["Ga", 0.6667, 0.3333, 0.3985], ["Ga", 0.8333, 0.6667, 0.3985], ["Ga", 0.8333, 0.1667, 0.3985], ["N", 0.1667, 0.6667, 0.3841], ["N", 0.3333, 1.0, 0.3841], ["N", 0.1667, 0.1667, 0.3841], ["N", 0.3333, 0.5, 0.3841], ["N", 0.5, 0.8333, 0.3841], ["N", 0.5, 0.3333, 0.3841], ["N", 0.6667, 0.6667, 0.3841], ["N", 0.8333, 1.0, 0.3841], ["N", 0.6667, 0.1667, 0.3841], ["N", 0.8333, 0.5, 0.3841], ["N", 0.0, 0.8333, 0.3841], ["N", 1.0, 0.3333, 0.3841], ["H", 0.3333, 1.0, 0.3611], ["H", 0.1667, 0.1667, 0.3611], ["H", 0.3333, 0.5, 0.3611], ["H", 0.5, 0.8333, 0.3611], ["H", 0.6667, 0.6667, 0.3611], ["H", 0.6667, 0.1667, 0.3611], ["H", 0.8333, 0.5, 0.3611], ["H", 0.0, 0.8333, 0.3611], ["H", 1.0, 0.3333, 0.3611], ["Ga", 0.001, 0.499, 0.9999], ["Ga", 0.1659, 0.8301, 0.0021], ["Ga", 0.0035, 0.0007, 0.9995], ["Ga", 0.1689, 0.3338, 0.9991], ["Ga", 0.3351, 0.6685, 0.999], ["Ga", 0.3343, 0.168, 0.0011], ["Ga", 0.4993, 0.4997, 0.0004], ["Ga", 0.668, 0.8348, 0.9982], ["Ga", 0.5046, 0.0023, 0.9999], ["Ga", 0.6701, 0.3348, 0.002], ["Ga", 0.8288, 0.6617, 0.001], ["Ga", 0.8349, 0.1645, 0.9995], ["N", 0.1682, 0.6652, 0.0147], ["N", 0.335, 0.9992, 0.0143], ["N", 0.1669, 0.1672, 0.0145], ["N", 0.3332, 0.5011, 0.0141], ["N", 0.5018, 0.8345, 0.0138], ["N", 0.5009, 0.3339, 0.015], ["N", 0.6652, 0.6678, 0.0143], ["N", 0.8361, 0.9988, 0.014], ["N", 0.6699, 0.1665, 0.0146], ["N", 0.8375, 0.5013, 0.0155], ["N", 0.9985, 0.8316, 0.0141], ["N", 0.0014, 0.332, 0.014], ["Ga", 0.1671, 0.6659, 0.0586], ["Ga", 0.3342, 0.0001, 0.0585], ["Ga", 0.1663, 0.1669, 0.0584], ["Ga", 0.333, 0.5002, 0.0582], ["Ga", 0.5003, 0.8333, 0.058], ["Ga", 0.5, 0.3337, 0.0588], ["Ga", 0.6663, 0.6674, 0.0583], ["Ga", 0.8336, 0.9997, 0.058], ["Ga", 0.6673, 0.1663, 0.0586], ["Ga", 0.8346, 0.5006, 0.0589], ["Ga", 0.9995, 0.8333, 0.0585], ["Ga", 0.0003, 0.333, 0.0581], ["N", 0.0, 0.5, 0.073], ["N", 0.1667, 0.8333, 0.073], ["N", 0.0, 0.0, 0.073], ["N", 0.1667, 0.3333, 0.073], ["N", 0.3333, 0.6667, 0.073], ["N", 0.3333, 0.1667, 0.073], ["N", 0.5, 0.5, 0.073], ["N", 0.6667, 0.8333, 0.073], ["N", 0.5, 0.0, 0.073], ["N", 0.6667, 0.3333, 0.073], ["N", 0.8333, 0.6667, 0.073], ["N", 0.8333, 0.1667, 0.073], ["Ga", 0.0, 0.5, 0.1172], ["Ga", 0.1667, 0.8333, 0.1172], ["Ga", 0.0, 0.0, 0.1172], ["Ga", 0.1667, 0.3333, 0.1172], ["Ga", 0.3333, 0.6667, 0.1172], ["Ga", 0.3333, 0.1667, 0.1172], ["Ga", 0.5, 0.5, 0.1172], ["Ga", 0.6667, 0.8333, 0.1172], ["Ga", 0.5, 0.0, 0.1172], ["Ga", 0.6667, 0.3333, 0.1172], ["Ga", 0.8333, 0.6667, 0.1172], ["Ga", 0.8333, 0.1667, 0.1172], ["N", 0.1667, 0.6667, 0.1316], ["N", 0.3333, 1.0, 0.1316], ["N", 0.1667, 0.1667, 0.1316], ["N", 0.3333, 0.5, 0.1316], ["N", 0.5, 0.8333, 0.1316], ["N", 0.5, 0.3333, 0.1316], ["N", 0.6667, 0.6667, 0.1316], ["N", 0.8333, 1.0, 0.1316], ["N", 0.6667, 0.1667, 0.1316], ["N", 0.8333, 0.5, 0.1316], ["N", 0.0, 0.8333, 0.1316], ["N", 1.0, 0.3333, 0.1316], ["Ga", 0.1667, 0.6667, 0.1757], ["Ga", 0.3333, 1.0, 0.1757], ["Ga", 0.1667, 0.1667, 0.1757], ["Ga", 0.3333, 0.5, 0.1757], ["Ga", 0.5, 0.8333, 0.1757], ["Ga", 0.5, 0.3333, 0.1757], ["Ga", 0.6667, 0.6667, 0.1757], ["Ga", 0.8333, 1.0, 0.1757], ["Ga", 0.6667, 0.1667, 0.1757], ["Ga", 0.8333, 0.5, 0.1757], ["Ga", 0.0, 0.8333, 0.1757], ["Ga", 1.0, 0.3333, 0.1757], ["N", 0.0, 0.5, 0.1902], ["N", 0.1667, 0.8333, 0.1902], ["N", 0.0, 0.0, 0.1902], ["N", 0.1667, 0.3333, 0.1902], ["N", 0.3333, 0.6667, 0.1902], ["N", 0.3333, 0.1667, 0.1902], ["N", 0.5, 0.5, 0.1902], ["N", 0.6667, 0.8333, 0.1902], ["N", 0.5, 0.0, 0.1902], ["N", 0.6667, 0.3333, 0.1902], ["N", 0.8333, 0.6667, 0.1902], ["N", 0.8333, 0.1667, 0.1902], ["Ga", 0.0, 0.5, 0.2343], ["Ga", 0.1667, 0.8333, 0.2343], ["Ga", 0.0, 0.0, 0.2343], ["Ga", 0.1667, 0.3333, 0.2343], ["Ga", 0.3333, 0.6667, 0.2343], ["Ga", 0.3333, 0.1667, 0.2343], ["Ga", 0.5, 0.5, 0.2343], ["Ga", 0.6667, 0.8333, 0.2343], ["Ga", 0.5, 0.0, 0.2343], ["Ga", 0.6667, 0.3333, 0.2343], ["Ga", 0.8333, 0.6667, 0.2343], ["Ga", 0.8333, 0.1667, 0.2343], ["N", 0.1667, 0.6667, 0.2488], ["N", 0.3333, 1.0, 0.2488], ["N", 0.1667, 0.1667, 0.2488], ["N", 0.3333, 0.5, 0.2488], ["N", 0.5, 0.8333, 0.2488], ["N", 0.5, 0.3333, 0.2488], ["N", 0.6667, 0.6667, 0.2488], ["N", 0.8333, 1.0, 0.2488], ["N", 0.6667, 0.1667, 0.2488], ["N", 0.8333, 0.5, 0.2488], ["N", 0.0, 0.8333, 0.2488], ["N", 1.0, 0.3333, 0.2488], ["H", 0.3333, 1.0, 0.2718], ["H", 0.1667, 0.1667, 0.2718], ["H", 0.3333, 0.5, 0.2718], ["H", 0.5, 0.8333, 0.2718], ["H", 0.6667, 0.6667, 0.2718], ["H", 0.6667, 0.1667, 0.2718], ["H", 0.8333, 0.5, 0.2718], ["H", 0.0, 0.8333, 0.2718], ["H", 1.0, 0.3333, 0.2718], ["O", 0.9523, 0.2913, 0.846], ["Sc", 0.1151, 0.2862, 0.7666], ["O", 0.6589, 0.9969, 0.7233], ["Sc", 0.1575, 0.6574, 0.9313], ["O", 0.2559, 0.0427, 0.904], ["O", 0.5812, 0.5837, 0.7856], ["O", 0.2833, 0.3117, 0.8434], ["O", 0.5297, 0.7154, 0.8471], ["O", 0.9965, 0.5049, 0.6764], ["O", 0.3058, 0.4491, 0.7781], ["O", 0.3617, 0.2092, 0.7828], ["O", 0.3167, 0.1483, 0.96], ["O", 0.7094, 0.185, 0.7806], ["O", 0.3149, 0.3494, 0.9034], ["Sc", 0.3956, 0.0112, 0.8753], ["O", 0.8416, 0.1624, 0.9576], ["O", 0.4978, 0.1691, 0.726], ["Sc", 0.9992, 0.3398, 0.7015], ["O", 0.6662, 0.833, 0.6755], ["Lu", 0.4149, 0.517, 0.8217], ["O", 0.6746, 0.8615, 0.957], ["O", 0.0447, 0.1305, 0.7991], ["O", 0.8825, 0.8442, 0.9042], ["O", 0.0255, 0.6997, 0.9073], ["O", 0.8832, 0.5099, 0.8064], ["Sc", 0.674, 0.7718, 0.7657], ["Sc", 0.9125, 0.9232, 0.8196], ["O", 0.3418, 0.332, 0.7235], ["O", 0.9744, 0.6516, 0.7305], ["Sc", 0.9913, 0.8241, 0.7509], ["O", 0.5201, 0.0009, 0.6737], ["O", 0.3523, 0.8132, 0.7321], ["Sc", 0.3314, 0.4948, 0.6995], ["Sc", 0.4927, 0.8349, 0.6985], ["O", 0.6414, 0.3796, 0.7823], ["O", 0.0888, 0.963, 0.8425], ["Sc", 0.0028, 0.7837, 0.8683], ["O", 0.7044, 0.9389, 0.8997], ["O", 0.2374, 0.5294, 0.8445], ["Sc", 0.4929, 0.3188, 0.6968], ["O", 0.394, 0.8657, 0.845], ["O", 0.495, 0.5005, 0.674], ["O", 0.1592, 0.8217, 0.9596], ["O", 0.7988, 0.9891, 0.8428], ["Sc", 0.4897, 0.404, 0.7609], ["O", 0.5679, 0.4554, 0.8373], ["Sc", 0.3383, 0.6935, 0.8724], ["Sc", 0.3185, 0.0447, 0.7545], ["Lu", 0.1399, 0.3378, 0.8718], ["O", 0.3349, 0.1826, 0.6714], ["O", 0.8074, 0.6454, 0.6739], ["Lu", 0.1626, 0.1432, 0.6989], ["O", 0.1775, 0.3339, 0.9569], ["O", 0.9885, 0.3471, 0.7843], ["O", 0.1463, 0.9943, 0.7301], ["O", 0.3393, 0.6755, 0.957], ["O", 0.495, 0.4968, 0.9587], ["O", 0.5636, 0.3001, 0.9085], ["Sc", 0.6651, 0.6643, 0.699], ["O", 0.6445, 0.4904, 0.7233], ["Sc", 0.8279, 0.5091, 0.7011], ["O", 0.0115, 0.9931, 0.9568], ["Sc", 0.3543, 0.516, 0.9323], ["Sc", 0.8527, 0.9948, 0.9312], ["O", 0.8347, 0.2801, 0.9056], ["Sc", 0.6544, 0.1642, 0.7006], ["Sc", 0.7376, 0.5716, 0.8115], ["O", 0.821, 0.7318, 0.8461], ["O", 0.8299, 0.3412, 0.7233], ["O", 0.1633, 0.3392, 0.6751], ["O", 0.4678, 0.6853, 0.9042], ["O", 0.9804, 0.0108, 0.6736], ["Sc", 0.8239, 0.3844, 0.7689], ["Sc", 0.7668, 0.127, 0.874], ["O", 0.6819, 0.3485, 0.9614], ["Sc", 0.054, 0.5099, 0.8217], ["Sc", 0.1948, 0.1763, 0.929], ["Sc", 0.6852, 0.7464, 0.8809], ["O", 0.1758, 0.4962, 0.7261], ["O", 0.1711, 0.8329, 0.6738], ["Sc", 0.5817, 0.9887, 0.7645], ["O", 0.3325, 0.6652, 0.6754], ["O", 0.4981, 0.6625, 0.7259], ["Sc", 0.3227, 0.989, 0.9401], ["O", 0.8339, 0.1713, 0.6767], ["O", 0.1938, 0.6478, 0.7903], ["Sc", 0.5494, 0.1966, 0.8083], ["O", 0.1039, 0.7021, 0.8437], ["O", 0.8474, 0.7757, 0.7857], ["O", 0.0195, 0.175, 0.9081], ["O", 0.8059, 0.8272, 0.7282], ["Sc", 0.4784, 0.3586, 0.8765], ["O", 0.5653, 0.0578, 0.8977], ["O", 0.6162, 0.5546, 0.8967], ["Sc", 0.5842, 0.8941, 0.826], ["Sc", 0.6449, 0.4828, 0.936], ["Sc", 0.8351, 0.9999, 0.7025], ["Sc", 0.2393, 0.8241, 0.8106], ["Sc", 0.6607, 0.21, 0.9302], ["O", 0.0071, 0.1809, 0.7262], ["Sc", 0.2329, 0.1397, 0.8209], ["O", 0.4939, 0.7837, 0.7842], ["O", 0.4317, 0.0035, 0.7878], ["O", 0.7376, 0.9628, 0.7872], ["Sc", 0.9712, 0.7963, 0.9376], ["Sc", 0.8545, 0.1639, 0.8094], ["O", 0.1724, 0.5036, 0.9066], ["Lu", 0.1612, 0.6935, 0.7039], ["O", 0.8125, 0.6484, 0.9593], ["O", 0.6646, 0.3294, 0.6744], ["O", 0.0203, 0.4978, 0.9586], ["O", 0.1535, 0.9019, 0.7825], ["Sc", 0.5268, 0.8637, 0.9279], ["O", 0.4089, 0.1495, 0.8437], ["O", 0.5085, 0.0161, 0.9573], ["Sc", 0.9959, 0.3288, 0.9345], ["O", 0.3252, 0.8279, 0.9075], ["O", 0.6559, 0.1128, 0.8356], ["Sc", 0.3228, 0.6401, 0.7601]]}, "definitions": "The barrier for holes is the channel's valence edge less the insulator's, and that for electrons is the insulator's conduction edge less the channel's. By our own rule, the glass's valence edge passes over one filled level for every 20 anions, which in oxides usually puts it 0.2 to 0.7 eV under the highest, and with nitrogen can put it further. Its conduction edge passes over up to as many empty levels that are spread over fewer than ten atoms.", "run_times": ["r²SCAN and HSE06 on the channel's crystal (4 atoms): 11 s on 16 vCPUs (Intel Xeon).", "melt, quench and vibrations of the glass with PET-MAD, 6 runs (105 atoms): 1,965 to 2,564 s each on 4 vCPUs (AMD EPYC).", "r²SCAN relaxation of the glass in the DFT code, 6 runs (105 atoms): 115 to 315 s each on 16 vCPUs (AMD EPYC).", "levels of the glass in the DFT code, once with HSE06 and twice with dielectric-dependent PBE0, 6 runs (105 atoms): 266 to 938 s each on 16 vCPUs (AMD EPYC, Intel Xeon).", "melt and quench of the insulator on the channel with PET-MAD, 10 runs (287 atoms): 831 to 2,193 s each on 16 vCPUs (AMD EPYC, Intel Xeon).", "r²SCAN relaxation of the stack in the DFT code, 10 runs (377 atoms): 356 to 1,057 s each on 16 vCPUs (AMD EPYC, Intel Xeon)."]}